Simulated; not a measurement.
{"formula": "LaZr9O20", "space_group": "P1", "property": "surface energy and band edges", "of": {"face": "(1 0 -2)", "terminations": ["2 O (out of 9 O), with 4 O at 1.19 Å beneath it as cut", "7 O (out of 9 O), with O at 0.22 Å beneath it as cut"]}, "method": {"name": "r²SCAN on a slab", "program": "dft"}, "notes": ["The cut isn't flat, but goes round some atoms.", "The cut breaks 14.9 Zr–O (2.10 to 2.46 Å) and 1.8 La–O (2.33 to 2.42 Å) bonds per nm², for the two new faces together.", "The slab's two sides differ, so its energy and stress are their means, and any pair of numbers is in the order of the terminations.", "The slab is bare and stoichiometric. A learned potential (PET-OMat) chose its cut.", "The remaining notes are on the crystal's structure and ground state.", "Where the moments lie on non-metals, the gap in r²SCAN can be far narrower than a hybrid functional's.", "r²SCAN can choose the wrong magnetic order, or give one to a crystal that really has none."], "caution": "Some of these results are doubtful; see the notes after them.", "values": {"mean_surface_energy_J_per_m2": null, "ionisation_energy_eV": null, "electron_affinity_eV": null}, "structure": {"cell": {"a": 6.369, "b": 7.333, "c": 8.425, "alpha": 75.19, "beta": 77.26, "gamma": 71.09}, "sites": [["La", "1a", -0.0005, -0.0017, 0.0002], ["Zr", "1a", 0.1982, 0.3097, 0.6034], ["Zr", "1a", 0.2042, 0.8151, 0.6034], ["Zr", "1a", 0.3876, 0.1026, 0.2209], ["Zr", "1a", 0.4182, 0.6161, 0.2086], ["Zr", "1a", 0.5881, 0.9139, 0.8062], ["Zr", "1a", 0.6098, 0.4273, 0.7934], ["Zr", "1a", 0.794, 0.7022, 0.4175], ["Zr", "1a", 0.804, 0.2099, 0.4014], ["Zr", "1a", 0.9769, 0.5021, 0.0102], ["O", "1a", 0.0221, 0.2074, 0.1708], ["O", "1a", 0.133, 0.5645, 0.4226], ["O", "1a", 0.1518, 0.6472, 0.0929], ["O", "1a", 0.1806, 0.1349, 0.4433], ["O", "1a", 0.2421, 0.9838, 0.7498], ["O", "1a", 0.3171, 0.5166, 0.6894], ["O", "1a", 0.3432, 0.3542, 0.0059], ["O", "1a", 0.3996, 0.9186, 0.052], ["O", "1a", 0.4083, 0.7928, 0.3716], ["O", "1a", 0.5124, 0.3152, 0.283], ["O", "1a", 0.5332, 0.1593, 0.6024], ["O", "1a", 0.5982, 0.7265, 0.6439], ["O", "1a", 0.6222, 0.5825, 0.9652], ["O", "1a", 0.6679, 0.1326, 0.8807], ["O", "1a", 0.7227, 0.9593, 0.2451], ["O", "1a", 0.7698, 0.547, 0.2409], ["O", "1a", 0.8138, 0.3868, 0.5571], ["O", "1a", 0.9165, 0.9131, 0.5008], ["O", "1a", 0.9274, 0.7721, 0.8309], ["O", "1a", 0.9814, 0.3438, 0.8278]], "relaxed_in": "r²SCAN", "starting_structure": "a calculated one from the Alexandria database", "slab": {"atoms": 180, "thickness_A": 18.7, "surface_cell": {"a": 7.33, "b": 15.56, "gamma": 93.9}}}, "ground_state": {"method": "r²SCAN", "program": "dft", "energy_above_hull_meV_per_atom": 80, "magnetic_order": "ferromagnetic", "kind_of_order_is_decided_in_this_method": false}, "notes_on_the_results": {"notes": ["As cut, the slab has an electric field inside, from a polar cut or from charge that passes between its sides, and it wasn't relaxed. Another termination of this face needn't have one. Such a field tilts a slab's levels, and makes its energy depend on its thickness. So its figures are unreliable, and none is given as a value.", "The remaining notes are on the crystal's structure and ground state.", "Learned potentials relaxed some other structures of this formula and put them higher, and DFT didn't calculate them, so one may still be lower.", "The magnetic order is undecided, since the lowest states are too close to rank with confidence.", "The gap depends on the order: in r²SCAN and on the same k-points, another state, with opposed spins and no net moment, has a gap that is 0.07 eV wider."], "on_the_method": {"known_error": "None applies, since it gives no value."}}, "run_times": {"this_property": ["The learned potential PET-OMat, first guess at the structure, which DFT may not use (30 atoms): 16 s on 4 vCPUs (AMD EPYC).", "The learned potential PET-OMat, screening and relaxations of candidate slabs, 8 runs: from 9 s (at most 96 atoms) to 9.0 min (at most 200 atoms, 9 faces) on 16 vCPUs, summing to 24 min.", "r²SCAN single point, 26 runs (spin-polarised): from 17 s (30 atoms, 48 k-points) to 14 min (180 atoms, 6 k-points, cell with vacuum) on 16 vCPUs, summing to 2.0 h.", "r²SCAN single point, 3 runs (180 atoms, spin-polarised, cell with vacuum): from 20 min (30 k-points) to 48 min (32 k-points) on 32 vCPUs (Intel Xeon), summing to 1.7 h.", "r²SCAN single point (30 atoms, 99 k-points, spin-polarised): 2.2 min on 4 vCPUs (Intel Xeon 6975P-C).", "r²SCAN relaxation in a fixed cell, 4 runs (spin-polarised, cell with vacuum): from 89 s (60 atoms, 4 k-points, 14 steps) to 15 min (180 atoms, 6 k-points, 16 steps) on 16 vCPUs, summing to 32 min.", "r²SCAN relaxation in a fixed cell (60 atoms, 25 k-points, spin-polarised, cell with vacuum, 10 steps): 18 s on one H100 GPU.", "r²SCAN single point with band energies, 3 runs (spin-polarised): from 14 s (30 atoms, 24 k-points, bands at 1 k-point) to 12 min (180 atoms, 9 k-points, bands at 14 k-points, cell with vacuum) on 16 vCPUs (AMD EPYC), summing to 25 min.", "HSE06 single point with band energies (30 atoms, 24 k-points, bands at 4 k-points, spin-polarised): 97 s on 16 vCPUs (AMD EPYC).", "HSE06 single point (60 atoms, 9 k-points, spin-polarised, cell with vacuum): 13 min on 16 vCPUs (Intel Xeon).", "Together these used 112 vCPU-hours and 18 s of an H100.", "These runs were for 7 cuts of its faces together."]}}